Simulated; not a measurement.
{"formula": "SrCl2", "space_group": "Fm-3m", "property": "relaxed structure and ground state", "method": {"name": "PBEsol", "program": "VASP 6.6.1", "in_general": "The crystal is relaxed with density functional theory in VASP, a plane-wave PAW code, using PBEsol, a GGA functional, with spin. DFT starts from a learned potential's guess (PET-MAD or PET-OMat) where that lies near the starting structure, and from the starting structure too where the guess goes far. A few collinear magnetic orders are tried wherever a moment survives, and the relaxation keeps the starting symmetry unless such an order lowers it. All this is at 0 K, for perfectly ordered crystals, without zero-point energy, spin–orbit coupling, a Hubbard U or long-range dispersion forces. VASP gives the energies, forces and stresses, and our own optimiser moves the atoms and the cell, with the stress corrected for the finite cutoff."}, "structure": {"cell": {"a": 6.908}, "sites": [["Sr", "4a", 0, 0, 0], ["Cl", "8c", 0.25, 0.25, 0.25]], "relaxed_in": "PBEsol", "starting_structure": "a measured one from the Crystallography Open Database", "before_relaxation": {"space_group": "Fm-3m", "cell": {"a": 6.971}, "sites": [["Sr", "4a", 0, 0, 0], ["Cl", "8c", 0.25, 0.25, 0.25]]}}, "values": {"volume_Å3_per_atom": 27.48, "density_g_per_cm3": 3.19, "formation_energy_eV_per_atom": -2.567, "band_gap_eV": 5.25, "least_direct_gap_eV": 5.35, "magnetic_order": "none"}, "measured": ["Measured at an unlisted temperature: a = 6.971 Å (Brauer and Müller, Zeitschrift für anorganische und allgemeine Chemie 295, 218, 1958; COD 1541509). The relaxed volume is 2.7% smaller."], "notes_on_the_results": {"notes": ["Relaxed SrCl₂: space group Fm-3m, 3 atoms in the primitive cell, 27.48 Å³ per atom, 3.19 g/cm³", "Neighbours: Sr has 8 Cl at 2.99 Å [SrCl₈ cube]. Cl has 4 Sr at 2.99 Å.", "Formation energy: −2.567 eV per atom, from fcc Sr (space group Fm-3m) and Cl₂ molecules.", "Magnetism: no moments survive from a start with parallel spins.", "Band gap (PBEsol): 5.25 eV, indirect, from X to Γ. The least direct gap is 5.35 eV, at X."]}, "run_times": {"this_calculation": ["VASP, PBEsol single point, 2 runs (3 atoms): 8 s (6×6×6 k-mesh) and 11 s (4×4×4 k-mesh, spin-polarised, light settings) on 16 vCPUs (AMD EPYC).", "The learned potential PET-OMat, finite-difference Hessian to precondition DFT's relaxation (3 atoms): 8 s on 4 vCPUs (AMD EPYC).", "VASP, PBEsol relaxation (3 atoms, 4×4×4 k-mesh, 3 steps): 19 s on 16 vCPUs (AMD EPYC).", "VASP, PBEsol single point with band energies (3 atoms, 5×5×5 k-mesh, bands at 65 k-points): 11 s on 16 vCPUs (AMD EPYC).", "Together these used 14 vCPU-minutes."]}}